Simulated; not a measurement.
{"formula": "Ba2AgSb", "space_group": "Fm-3m", "property": "point defect", "of": {"defect": "Te on Sb's site"}, "method": {"name": "r²SCAN+rVV10 supercell at one k-point, searched from several starting structures in PBEsol, corrected for its size, and set against HSE06's band edges", "program": "VASP 6.6.1, with our DFT code for the band edges and the permittivity, and pydefect 0.10.1 for the correction"}, "notes": ["Charges from +1 to −1 were calculated, in a supercell of 48 atoms whose images lie 11.7 Å apart. There, at one mean-value k-point, away from Γ, VASP relaxed ten defect structures with PBEsol, and then, with r²SCAN+rVV10, the best at each charge that the defect held. A relaxation stops, often at its first step in the second functional, once it is predicted to gain under 4 meV more in the first or 8 meV in the second, and that gain is counted. One that runs out of steps may have up to 50 meV left. The size correction (after Kumagai and Oba) uses a static permittivity of 34.", "Only the nearest neighbours are listed, so longer bonds may be left out."], "caution": "Some of these results are doubtful; see the notes after them.", "values": {"host_band_gap_eV": 0.48, "stable_charges": [1, 0], "transition_levels": [{"charges": "+1/0", "above_valence_band_eV": 0.47, "below_conduction_band_eV": 0.0, "kind": "shallow donor"}], "formation_energy_with_fermi_level_at_valence_band_top_eV": {"+1": 0.77, "0": 1.25}, "formation_energy_with_fermi_level_in_mid_gap_eV": 1.01, "growth_for_these_energies": {"favours_the_defect": "most", "chemical_potentials_from_elements_at_0_K_eV": {"Te": -3.87, "Sb": -2.19}, "in_equilibrium_with": ["the phases into which the crystal would decompose, in its place", "solid Ba₅Sb₃ from the Materials Project", "solid Ba₃Sb₂ from our own calculations", "solid Ba₄Sb₂Te from our own calculations"]}}, "structure": {"cell": {"a": 8.259}, "sites": [["Ba", "8c", 0.25, 0.25, 0.25], ["Ag", "4a", 0, 0, 0], ["Sb", "4b", 0.5, 0.5, 0.5]], "relaxed_in": "r²SCAN+rVV10", "starting_structure": "a calculated one from the Alexandria database"}, "ground_state": {"method": "r²SCAN+rVV10", "program": "our DFT code", "energy_above_hull_meV_per_atom": 48, "magnetic_order": "none"}, "notes_on_the_results": {"notes": ["Aligned by the mean electrostatic potential, HSE06's valence-band top lies 0.02 eV below r²SCAN+rVV10's, and its conduction-band bottom 0.09 eV above r²SCAN+rVV10's, whose gap is 0.36 eV with the supercell's settings. These values leave out spin–orbit coupling, which hardly changes the ground state's gap. Unless it is said below, a deep level stays put while those edges move, so its depth changes by that edge's shift.", "The level (+1/0) is shallow: no deeper state of its electron was found by a search that began in PBEsol, and a hydrogen-like model with a calculated band mass of 0.18 free-electron masses binds it by under 0.01 eV.", "At a charge of +1, it has 8 Ba at 3.58 to 3.63 Å and 6 Ag at 4.15 Å, where Sb had 8 Ba at 3.58 Å and 6 Ag at 4.13 Å.", "These energies put the crystal 48 meV per atom above its competing phases of other formulas, so it is taken as level with them, which narrows the chemical potentials' range or fixes them.", "At a charge of −1 the extra electrons spread widely from each of the search's usual starting structures that settled in PBEsol, whose conduction band lies too low. So four distorted starting structures were relaxed again at a k-point where that band lies 0.21 eV higher. None gave a settled structure with those electrons localised in the gap. A DX centre isn't ruled out.", "The remaining notes are on the crystal's structure and ground state.", "In r²SCAN+rVV10, a gap as narrow as this crystal's is often half the real one, or less."], "on_the_method": {"known_error": "Twenty donors' levels were 0.15 eV from measured ones on average, but the seven deeper than 0.1 eV were 0.4 off and the worst 1.4; formation energies were 0.5 eV off for Schottky and Frenkel pairs, nearly all in halides, and a like calculation of neutral oxygen vacancies was 0.8 eV off."}}, "run_times": {"this_property": ["Our DFT code, r²SCAN single point, 2 runs (4 atoms): 5 s (4×4×4 k-mesh) and 6 s (7×7×7 k-mesh) on 4 vCPUs (AMD EPYC).", "Our DFT code, r²SCAN single point with band energies, 4 runs (4 atoms, 6×6×6 k-mesh): from 5 s (bands at 7 k-points) to 8 s (bands at 49 k-points) on 4 vCPUs (AMD EPYC), summing to 26 s.", "Our DFT code, HSE06 single point with band energies (4 atoms, 5×5×5 k-mesh, bands at 5 k-points): 57 s on 16 vCPUs (AMD EPYC).", "Our DFT code, r²SCAN single point with band energies (4 atoms, 5×5×5 k-mesh, bands at 4 k-points): 5 s on 4 vCPUs (Intel Xeon).", "Our DFT code, r²SCAN DFPT Γ-point phonons, permittivity and Born charges with their ground state (4 atoms, 6×6×6 k-mesh, 9×9×9 k-mesh for the density and further k-points of its own for the field's response): 98 s on 4 vCPUs (Intel Xeon).", "pydefect, finite-size charge corrections, 9 runs: 2 to 3 s each on 4 vCPUs, summing to 19 s.", "Its runs, timed or not, include those on the perfect crystal, and any on an element, but not those behind its hull of competing phases."]}}